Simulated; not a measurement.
{"formula": "Mg2NbN3", "space_group": "C2/c", "property": "elastic stiffness", "method": {"name": "r²SCAN, from the stresses under strains of about 1% with the atoms relaxed, at 0 K", "program": "dft", "known_error": "In our tests of r²SCAN on semiconductors and insulators without moments, the bulk modulus was typically 6% from the measured one (167 crystals), and the shear modulus 4%, mostly too high (57)."}, "notes": ["The constants are the independent ones, in Voigt's notation, with x along a and y in the plane of a and b.", "The first three moduli are a polycrystal's, as Hill's means of Reuss's and Voigt's bounds, and they give the sound speeds and the Debye temperature. The hydrostatic bulk modulus is a single crystal's, in the limit of zero pressure. The minimum conductivity is Cahill's estimate of what vibrations alone would carry in the same solid fully disordered, at high temperature, and isn't the crystal's.", "An elastically stable crystal can still have unstable vibrations.", "The remaining notes are on the crystal's structure and ground state.", "The gap in r²SCAN is typically 20 to 30% too narrow, by our tests."], "structure": {"cell": {"a": 9.485, "b": 6.153, "c": 5.7, "beta": 117.83}, "sites": [["Mg", "8f", 0.1649, 0.0806, 0.0772], ["Nb", "4e", 0, 0.4106, 0.25], ["N", "4e", 0, 0.0995, 0.25], ["N", "8f", 0.1563, 0.4303, 0.0736]], "relaxed_in": "r²SCAN", "starting_structure": "a calculated one from the Materials Project"}, "values": {"bulk_modulus_GPa": 155, "shear_modulus_GPa": 76.2, "young_modulus_GPa": 197, "poisson_ratio": 0.29, "elastically_stable": true, "elastic_constants_GPa": {"C11": 282, "C12": 99.0, "C13": 78.7, "C22": 209, "C23": 136, "C33": 287, "C44": 59.1, "C55": 110, "C66": 110, "C15": 11.8, "C25": 14.4, "C35": -56.2, "C46": -31.7}, "density_g_per_cm3": 4.14, "hydrostatic_bulk_modulus_GPa": 155, "bulk_modulus_bounds_GPa": [155, 156], "shear_modulus_bounds_GPa": [65.6, 86.8], "universal_anisotropy_index": 1.6, "bulk_over_shear_modulus": 2.04, "young_moduli_along_x_y_z_GPa": [233, 117, 158], "linear_compressibilities_along_x_y_z_per_TPa": [2.13, 2.65, 1.7], "longitudinal_sound_speed_km_per_s": 7.88, "transverse_sound_speed_km_per_s": 4.29, "mean_sound_speed_km_per_s": 4.78, "debye_temperature_K": 618, "minimum_lattice_thermal_conductivity_W_per_m_K": 1.7}, "ground_state": {"method": "r²SCAN", "program": "dft", "energy_above_hull_meV_per_atom": 0, "magnetic_order": "none"}, "run_times": {"this_property": ["r²SCAN relaxation in a fixed cell for the elastic constants, 7 runs (12 atoms, 5×5×5 k-mesh): from 11 s (5 steps) to 52 s (4 steps) on 4 vCPUs, summing to 2.9 min.", "r²SCAN relaxation in a fixed cell for the elastic constants (12 atoms, 5×5×5 k-mesh, 5 steps): 11 s on 16 vCPUs (Intel Xeon 6975P-C).", "Together these used 15 vCPU-minutes."]}}